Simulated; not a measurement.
{"formula": "RbNpCl2F6", "space_group": "Immm", "property": "magnetic ground state among collinear orders", "method": {"name": "r²SCAN+rVV10", "program": "dft", "known_error": "On compounds of Ce, Yb and the actinides in our tests, it told rightly whether a magnet has a net moment or is an antiferromagnet in 29 of 41, and gave moments to 30 of 43 that have no magnetic order."}, "notes": ["The moments are spins alone, and a site's is that within a sphere whose radius is about 0.4 of its atom's shortest bond.", "A label such as F2 counts that element's sites, in the structure's order.", "The values with spin–orbit coupling rest on a further run, with no atom moved and the spins started along c. All the others leave it out. A small change in an actinide's spin doesn't show that the coupling matters little.", "A partly filled 5f shell has several states in r²SCAN, and a calculation can end in one that is up to 0.1 eV per atom above the lowest, with another gap and another ranking of the magnetic orders.", "The moments on neptunium are the spins alone, without the orbital moment, which opposes the spin and is usually as large or larger. The real moments on neptunium, and their order, may be quite different, or they may vanish.", "r²SCAN puts the filled 5f levels of neptunium too high and the empty ones too low, so the real gap may be much wider than r²SCAN's, as it was by 1.5 to 2 eV in our tests of three dioxides."], "caution": "Some of these results are doubtful; see the notes after them.", "values": {"magnetic_order": "ferromagnetic", "kind_of_order_is_decided_in_this_method": false, "net_moment_μB_per_formula_unit": 2.0, "magnetisation_T": 0.097, "site_moments_μB": {"Np": 1.77, "F2": -0.04}, "with_spin_orbit": {"sizes_of_spin_moments_μB": {"Np": 1.63}, "net_spin_moment_μB_per_formula_unit": 1.87}, "without_it_on_the_same_k_points": {"sizes_of_spin_moments_μB": {"Np": 1.77}, "net_spin_moment_μB_per_formula_unit": 2.0}, "list_of_orders": [{"order": "spins opposed in all of the Np–Np pairs at 6.37 Å and half at 6.96 Å", "energy_meV_per_magnetic_atom": 0.0}, {"order": "parallel spins", "energy_meV_per_magnetic_atom": 0}, {"order": "spins opposed in none of the Np–Np pairs at 6.37 Å and all at 6.96 Å", "energy_meV_per_magnetic_atom": 0.0}, {"order": "spins opposed in none of the Np–Np pairs at 6.37 Å and half at 6.96 Å", "energy_meV_per_magnetic_atom": 0.1}]}, "structure": {"cell": {"a": 6.371, "b": 7.842, "c": 9.573}, "sites": [["Rb", "2a", 0, 0, 0], ["Np", "2c", 0.5, 0.5, 0], ["Cl", "4j", 0.5, 0, 0.1044], ["F", "4i", 0, 0, 0.2816], ["F", "8n", 0.2633, 0.3215, 0]], "relaxed_in": "r²SCAN+rVV10", "starting_structure": "a calculated one from the Alexandria database"}, "ground_state": {"method": "r²SCAN+rVV10", "program": "dft", "energy_above_hull_meV_per_atom": 77}, "notes_on_the_results": {"notes": ["By their coarse meshes of k-points, the list's energies can be several meV off.", "The lowest orders that were compared lie within 1 meV per magnetic atom of each other, so in this method the crystal would order only below about 10 K, if at all, unless other pairs of spins couple more strongly.", "The crystal's relaxation began in space group Pmmn with 20 atoms in the primitive cell, and ended within 0.03 Å of the higher symmetry of space group Immm.", "The crystal's strongest bonds, judged by their lengths, formed layers before its relaxation, and now form a three-dimensional network.", "The magnetic order is undecided, since the lowest states are too close to rank with confidence. One of them has opposed spins and no net moment, and the values are for another.", "This is the lowest state found from five collinear starts. The list's distances and energies, per Np, are from rougher runs with fewer k-points, on the structure relaxed from parallel spins. With the two compared states relaxed and with the full k-points, the best other state lies within 0.1 meV per Np of it. The list leaves out the state without moments, which lies at +671."]}}